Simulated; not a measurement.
{"formula": "PaPt3", "space_group": "P6_3/mmc", "property": "phonon-limited electrical resistivity", "method": {"name": "Harmonic phonons and their coupling to the electrons by linear response in PBEsol, with spin–orbit coupling, and then the Boltzmann equation, whose result our own script scales to the converged plasma energy", "program": "dft", "known_error": "In our tests on 16 heavy metals it gave 0.6 to 1.3 times the measured resistivities, and typically 0.85 times, but no crystal in those tests has f electrons among its bands."}, "notes": ["The mesh of phonons stands for a supercell 11 Å wide. The electrons' smearing of 0.4 eV, with which the phonons were calculated, can hide a weak charge-density wave. For the sums over the Fermi surface, the phonons and their coupling were interpolated onto a much denser mesh.", "The resistivity that is given without an axis is the inverse of the conductivity's mean over directions, the mean free path is a mean too, and the plasma energy a root mean square.", "In our tests on 19 superconductors, which were without spin–orbit coupling, λ in PBEsol missed the value inferred from experiment by a factor of 1.4 on average.", "It's in PBEsol since we don't run r²SCAN's linear response with spin–orbit coupling.", "The remaining notes are on the crystal's structure and ground state.", "Few compounds of Pa have been made, so a missing competing phase is likelier than usual.", "DFT can miss strong correlation in the 5f bands of protactinium, so the real states at the Fermi level may be quite different."], "caution": "Some of these results are doubtful; see the notes after them.", "structure": {"cell": {"a": 5.716, "c": 5.084}, "sites": [["Pa", "2c", "1/3", "2/3", 0.25], ["Pt", "6h", 0.8347, 0.6694, 0.25]], "relaxed_in": "r²SCAN", "starting_structure": "a calculated one from the Materials Project"}, "values": {"resistivity_300K_microohm_cm": 34, "resistivity_by_axis_300K_microohm_cm": {"a": 32, "c": 39}, "resistivity_rise_300K_percent_per_K": 0.34, "resistivity_77K_microohm_cm": 7.0, "resistivity_of_8nm_wire_along_best_of_three_axes_300K_microohm_cm": 55, "current_weighted_mean_free_path_300K_nm": 7.2, "drude_lifetime_300K_fs": 15, "electronic_thermal_conductivity_by_wiedemann_franz_300K_W_per_m_K": 22, "plasma_energy_eV": 3.1, "plasma_energy_by_axis_eV": {"a": 3.2, "c": 2.9}, "root_mean_square_fermi_speed_1e6_m_per_s": 0.36, "states_of_both_spins_at_fermi_level_per_eV_per_atom": 0.5, "electron_phonon_coupling_lambda": 0.3, "transport_electron_phonon_coupling": 0.29, "phonon_energy_below_which_half_of_the_transport_coupling_lies_meV": 9.8, "phonon_energy_below_which_half_of_the_resistivity_at_77K_lies_meV": 9.4}, "ground_state": {"method": "r²SCAN", "program": "dft", "energy_above_hull_meV_per_atom": 0, "magnetic_order": "none"}, "notes_on_the_results": {"notes": ["The values aren't for the structure given, but for the one to which it relaxes again in PBEsol without spin–orbit coupling, where its volume is 2.2% smaller.", "In μΩ cm, the resistivity is 1207 times the transport coupling, λ_tr, over the square of the plasma energy in eV, times 0.98 for how fully 300 K excites the phonons, and times 0.95 for the rest: the current favours the states that scatter least, and the bands change within kT of the Fermi level. The rise with temperature and the value at 77 K are by Ziman's formula, which at 77 K lay 10 to 80% above the full Boltzmann equation in our tests.", "The wire is a square one along a, the best of three directions at right angles, whose walls scatter every electron diffusely. Wires in other directions may differ: in our two tests on cubic metals, they gave up to 7% more in NiAl, and about twice as much in ReO₃.", "The mean free path isn't scaled to the converged plasma energy, and its convergence with the mesh for the Fermi surface wasn't checked. With an eighth of the points on the mesh for the Fermi surface, the resistivity comes out 2% lower, and changes by up to 2% along single directions, and the wire's differs by under 1%. The full mesh's density of states is within 3% of the converged one. The phonons' own mesh wasn't refined. At q = (0, 0, 0.5) and q = (0.5, 0, 0.5) in the reciprocal axes of the cell that is given, where a distortion would double the primitive cell, the phonons are merely interpolated, so an instability there could be missed.", "PBEsol treats the f electrons of Pa as ordinary band electrons, which is wrong where they are nearly localised. Their repulsion, which is left out, makes them heavier and scatters the carriers, so the real resistivity may be several times higher.", "The remaining notes are on the crystal's structure and ground state.", "Only estimates put some other structures of this formula higher, so one may still be lower. They rest on stored DFT results in the DFT code's r²SCAN."]}, "run_times": {"this_property": ["PBEsol single point, 2 runs (8 atoms): 5 s (80 k-points) and 11 s (810 k-points) on 4 vCPUs (Intel Xeon).", "PBEsol relaxation (8 atoms, 392 k-points, 6 steps): 9 s on 4 vCPUs (AMD EPYC 9R45).", "PBEsol+SOC DFPT electron–phonon coupling with its ground state, Boltzmann resistivity and Eliashberg equations (8 atoms, 324 k-points, 12-point q-mesh, 6,144-point fine k- and q-mesh): 23 min on 60 vCPUs (AMD EPYC).", "Together these used 23 vCPU-hours."]}}